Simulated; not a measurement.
{"formula": "Ag8In2Ga3", "space_group": "P2/m", "property": "electric field gradients and quadrupole couplings", "method": {"name": "r²SCAN", "program": "dft", "known_error": "In our tests on 74 crystals, 83 quadrupole couplings of various elements lay typically 10% from the measured ones, and within 25% four times in five, though small ones can be far off."}, "notes": ["The gradients are for atoms at rest. Vzz is the tensor's principal value of largest size. A coupling is the size of eQVzz/h, for the isotope's tabulated quadrupole moment Q (Stone, IAEA, INDC(NDS)-0833, 2021). A site's number counts its element's sites in the structure's order.", "Spin–orbit coupling is left out, which can move the gradients at and beside In. In our tests it moved some heavy elements' by next to nothing, and Bi's in Bi₂Se₃ by over half."], "caution": "Some of these results are doubtful; see the notes after them.", "values": {"sites": {"Ag1": {"Vzz_1e21_V_per_m2": 3.03, "asymmetry": 0.22}, "Ag2": {"Vzz_1e21_V_per_m2": 2.57, "asymmetry": 0.65}, "Ag3": {"Vzz_1e21_V_per_m2": 1.92, "asymmetry": 0.63}, "Ag4": {"Vzz_1e21_V_per_m2": 2.29, "asymmetry": 0.83}, "In": {"Vzz_1e21_V_per_m2": -7.51, "asymmetry": 0.44, "isotope": "115In", "quadrupole_coupling_size_MHz": 140, "highest_NQR_line_MHz": 23.0}, "Ga1": {"Vzz_1e21_V_per_m2": -5.43, "asymmetry": 0.22, "Vzz_axis": "towards a neighbouring Ag", "isotope": "69Ga", "quadrupole_coupling_size_MHz": 22.4, "highest_NQR_line_MHz": 11.3}, "Ga2": {"Vzz_1e21_V_per_m2": 5.39, "asymmetry": 0.8, "Vzz_axis": "along b", "isotope": "69Ga", "quadrupole_coupling_size_MHz": 22.3, "highest_NQR_line_MHz": 12.3}}}, "structure": {"cell": {"a": 9.471, "b": 3.042, "c": 9.512, "beta": 118.97}, "sites": [["Ag", "2m", 0.2138, 0, 0.3129], ["Ag", "2m", 0.3444, 0, 0.8639], ["Ag", "2n", 0.1711, 0.5, 0.5548], ["Ag", "2n", 0.2898, 0.5, 0.0891], ["In", "2m", 0.4661, 0, 0.6432], ["Ga", "1a", 0, 0, 0], ["Ga", "2n", 0.0588, 0.5, 0.766]], "relaxed_in": "r²SCAN", "starting_structure": "a calculated one from the Alexandria database"}, "ground_state": {"method": "r²SCAN", "program": "dft", "energy_above_hull_meV_per_atom": 68, "magnetic_order": "none"}, "notes_on_the_results": {"notes": ["At Ga1, a coarser mesh of k-points changes the gradient by 11%.", "At Ga2, a coarser mesh of k-points changes the gradient by 7%.", "By Löwdin's projections, Ga1's p orbital along the axis of Vzz holds 0.89 electrons, and the two across it 0.69 each on average; Ga2's p orbital along the axis of Vzz holds 0.66 electrons, and the two across it 0.87 each on average. These counts move charge from anions to cations, so they compare only between sites with like neighbours, and to about 0.03 electron. In our tests such counts followed large changes of a gradient, but not always those of about 10%.", "At Ag1, Ag2, Ag3, Ag4 and In, a coarser mesh of k-points may change the gradient by up to a quarter, or by 0.04 × 10²¹ V/m² where it is small.", "Where the asymmetry is near 1, Vzz's sign and axis say little."]}, "run_times": {"this_property": ["r²SCAN single point with electric field gradients, 2 runs (13 atoms): 26 s (336 k-points) and 77 s (768 k-points) on 16 vCPUs (Intel Xeon).", "r²SCAN single point (13 atoms, 336 k-points): 35 s on 16 vCPUs (Intel Xeon).", "Together these used 37 vCPU-minutes."]}}